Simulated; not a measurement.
{"formula": "Sr5Ca2Sn3N2", "space_group": "Cmmm", "property": "band gap", "method": {"name": "HSE06, without phonons or spin–orbit coupling, but for the values that name the coupling", "program": "dft", "known_error": "In our tests HSE06 closed several narrow gaps, of up to 0.3 eV, and an optical one of 0.75 eV. A zero can also be false where the real crystal has a lower symmetry."}, "notes": ["The calculation keeps the crystal's symmetry, so it could miss a gap that needs orbitals or charges to order, or atoms to pair."], "values": {"band_gap_eV": 0.0, "band_gap_with_spin_orbit_eV": 0.0}, "structure": {"cell": {"a": 5.156, "b": 25.812, "c": 5.016}, "sites": [["Sr", "2a", 0, 0, 0], ["Sr", "4i", 0, 0.1978, 0], ["Sr", "4i", 0, 0.4021, 0], ["Ca", "4j", 0, 0.0925, 0.5], ["Sn", "2c", 0.5, 0, 0.5], ["Sn", "4j", 0, 0.2889, 0.5], ["N", "4i", 0, 0.1029, 0]], "relaxed_in": "r²SCAN", "starting_structure": "a calculated one from the Open Quantum Materials Database"}, "ground_state": {"method": "r²SCAN", "program": "dft", "energy_above_hull_meV_per_atom": 27, "band_gap_eV": 0.0, "band_gap_with_spin_orbit_eV": 0.0, "magnetic_order": "none"}, "notes_on_the_results": {"notes": ["When HSE06 is made self-consistent with spin–orbit coupling, there is still no gap.", "The remaining notes are on the crystal's structure and ground state.", "Another structure of this formula, one from OQMD in space group Cmmm too but with its atoms arranged differently, lies 22 meV per atom below the crystal."]}, "run_times": {"this_property": ["HSE06 single point with band energies (12 atoms, 60 k-points, bands at 7 k-points): 44 s on 16 vCPUs (Intel Xeon).", "r²SCAN+SOC single point with band energies (12 atoms, 80 k-points, with a search for the band edges over many further k-points): 1.8 min on 16 vCPUs (Intel Xeon).", "HSE06+SOC single point with band energies (12 atoms, 60 k-points, bands at 2 k-points): 2.1 min on 32 vCPUs (Intel Xeon).", "Together these used 1.8 vCPU-hours."]}}